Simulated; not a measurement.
{"formula": "NiSnF6", "space_group": "R-3", "property": "surface energy and band edges", "of": {"face": "(0 1 -1 2)", "termination": "half a plane of F, with 2 F at 1.35 Å and NiSn at 1.84 Å beneath it as cut"}, "method": {"name": "r²SCAN+U (U = 2.4 eV on Ni) on a slab, with HSE06 for the band edges that are marked so", "program": "dft", "known_error": "Magnets with a gap are untested, and on ten faces of other crystals ionisation energies were on average 0.8 eV too low in r²SCAN and 0.4 eV off in HSE06, and up to 1.7 and 1.1 too low. No slab in those tests had a U."}, "notes": ["The slab was started in the crystal's magnetic order, and no other was tried at the face.", "The moments are sizes, for each element's outermost atoms, however deep those lie. Each is within a sphere whose radius is about 0.4 of its atom's shortest bond, so a change in that bond at the face changes the value by that alone.", "The cut leaves half of one plane on each side, and a face that ends in a whole plane can have very different values.", "The cut breaks 7.2 Ni–F (2.00 Å) bonds per nm², for the two new faces together.", "With a U, the d or f electrons at a face may have several states, and no other was sought.", "The slab is bare and stoichiometric. A learned potential (PET-OMat) chose its cut and starting positions, from which r²SCAN+U relaxed it, with its middle held. A reconstruction may have been missed.", "The values leave out spin–orbit coupling.", "The remaining notes are on the crystal's structure and ground state.", "In our tests on five chlorides and bromides, the gap in r²SCAN with a U was up to 1.5 eV too narrow. We have tested no fluoride, whose gap may be several eV too narrow.", "r²SCAN+U can choose the wrong magnetic order, or give one to a crystal that really has none."], "structure": {"cell": {"a": 5.087, "c": 13.856}, "sites": [["Ni", "3a", 0, 0, 0], ["Sn", "3b", 0, 0, 0.5], ["F", "18f", 0.0021, 0.3675, 0.2492]], "relaxed_in": "r²SCAN+U (U = 2.4 eV on Ni)", "starting_structure": "a calculated one from the Materials Project", "slab": {"atoms": 80, "thickness_A": 18.6, "surface_cell": {"a": 5.09, "b": 10.95, "gamma": 90.0}}}, "values": {"surface_energy_J_per_m2": 0.49, "ionisation_energy_eV": 9.92, "electron_affinity_eV": 5.43, "ionisation_energy_hse06_eV": 10.51, "electron_affinity_hse06_eV": 5.1, "gap_at_face_eV": 4.49, "tensile_surface_stress_averaged_over_directions_N_per_m": 0.2, "outer_atoms_move_out_from_slab_middle_A": {"F": 0.0}, "moment_within_spheres_of_topmost_atoms_μB": {"Ni": 1.74}, "their_moment_within_spheres_in_the_crystal_μB": {"Ni": 1.77}}, "ground_state": {"method": "r²SCAN+U", "program": "dft", "energy_above_hull_meV_per_atom": 0, "magnetic_order": "antiferromagnetic"}, "run_times": {"this_property": ["The learned potential PET-OMat, first guess at the structure, which DFT may not use (16 atoms): 6 s on 4 vCPUs (AMD EPYC).", "The learned potential PET-OMat, screening and relaxations of candidate slabs, 4 runs: from 72 s (at most 96 atoms, 1 face) to 7.4 min (at most 96 atoms, 11 faces) on 16 vCPUs (AMD EPYC), summing to 15 min.", "r²SCAN+U relaxation in a fixed cell, 6 runs (spin-polarised, cell with vacuum): from 50 s (48 atoms, 8 k-points, 5 steps) to 4.1 min (160 atoms, 4 k-points, 5 steps) on 16 vCPUs, summing to 16 min.", "r²SCAN+U single point, 11 runs (spin-polarised): from 13 s (32 atoms, 36 k-points) to 4.8 min (160 atoms, 6 k-points, cell with vacuum) on 16 vCPUs (AMD EPYC), summing to 14 min.", "r²SCAN+U single point (16 atoms, 56 k-points, spin-polarised): 19 s on 4 vCPUs (AMD EPYC).", "r²SCAN+U single point with band energies, 3 runs (spin-polarised, cell with vacuum): from 2.3 min (80 atoms, 8 k-points, bands at 22 k-points) to 11 min (160 atoms, 6 k-points, bands at 14 k-points) on 16 vCPUs (AMD EPYC), summing to 17 min.", "r²SCAN+U single point with band energies (16 atoms, 32 k-points, bands at 1 k-point, spin-polarised): 11 s on 4 vCPUs (AMD EPYC).", "HSE06 single point (16 atoms, 32 k-points, spin-polarised): 19 s on 16 vCPUs (AMD EPYC).", "HSE06 single point, 2 runs (spin-polarised, cell with vacuum): 51 min (48 atoms, 6 k-points) and 63 min (64 atoms, 3 k-points) on 16 vCPUs (AMD EPYC).", "HSE06 single point (96 atoms, 4 k-points, spin-polarised, cell with vacuum): 4.4 h on 32 vCPUs (Intel Xeon).", "Together these used 188 vCPU-hours.", "These runs were for 3 cuts of its faces together."]}}